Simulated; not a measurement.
{"formula": "CsRb2AsS4", "space_group": "I-42m", "property": "relaxed structure and formation energy", "method": {"name": "r²SCAN+rVV10", "program": "dft"}, "notes": ["A learned potential took the relaxation's first steps, and DFT finished it. No distortion of lower symmetry was looked for, except any that an order of spins or orbitals brings, so the crystal may be unstable against one.", "The hull is built from a list of measured and predicted phases of these elements, in the same method. Most of those were relaxed by a learned potential and then loosely by DFT, which in a few left the potential's cell as it was.", "The formation energy is relative to bcc Cs, bcc Rb, grey As and orthorhombic S₈.", "Our list of phases has no other structure of this formula, so none was compared.", "The gap in r²SCAN+rVV10 is typically 20 to 30% too narrow, by our tests."], "values": {"formation_energy_eV_per_atom": -0.987, "energy_above_hull_meV_per_atom": 97, "cohesive_energy_eV_per_atom": 3.21, "band_gap_eV": 2.4, "gap_is_direct": false, "least_direct_gap_eV": 2.46, "density_g_per_cm3": 2.98, "volume_Å3_per_atom": 35.34, "magnetic_order": "none", "dimensions_of_bonding": 3, "is_polar": false, "nearest_neighbours_Å": {"As–S": 2.17, "Rb–S": 3.2, "Cs–S": 3.58}, "neighbours": {"Cs": "8 S (4 at 3.58 and 4 at 4.11 Å) [distorted CsS₈ triangular dodecahedron]", "Rb": "4 S at 3.20 Å [RbS₄, with angles of 95 and 146°]", "As": "4 S at 2.17 Å [AsS₄ tetrahedron]", "S": "1 As at 2.17 Å, 2 Rb at 3.20 Å and 2 Cs at 3.58 and 4.11 Å"}, "shortest_distances_of_other_pairs_Å": {"Cs–As": 4.29}, "lowest_mixture_of_other_formulas": [{"formula": "Rb3AsS4", "space_group": "Pnma", "share_of_atoms": 0.667, "formation_energy_eV_per_atom": -1.069, "structure_is_from": "Alexandria"}, {"formula": "Cs3AsS4", "space_group": "Pnma", "share_of_atoms": 0.333, "formation_energy_eV_per_atom": -1.112, "structure_is_from": "Alexandria"}], "energy_above_that_mixture_meV_per_atom": 97}, "structure": {"cell": {"a": 8.118, "c": 8.582}, "sites": [["Cs", "2a", 0, 0, 0], ["Rb", "4d", 0, 0.5, 0.25], ["As", "2b", 0, 0, 0.5], ["S", "8i", 0.1579, 0.1579, 0.3604]], "relaxed_in": "r²SCAN+rVV10", "before_relaxation": {"source": "a calculated one from the Alexandria database", "space_group": "I-42m", "cell": {"a": 8.247, "c": 8.858}, "sites": [["Cs", "2a", 0, 0, 0], ["Rb", "4d", 0, 0.5, 0.25], ["As", "2b", 0, 0, 0.5], ["S", "8i", 0.1561, 0.1561, 0.3607]]}}, "notes_on_the_results": {"notes": ["No moments survive from a start with parallel spins.", "The band gap is indirect, from the zone-boundary point k = (0.5, 0.5, 0) to the zone-boundary point k = (0, 0, 1). The least direct gap lies at the zone-boundary point k = (0, 0, 1). Here k is in the reciprocal axes of the conventional cell."], "on_the_method": {"known_error": "On compounds with a large volume per atom in our tests, it missed measured formation enthalpies by 0.06 eV per atom and volumes by 1.7% on average. Its competing phases and elements may have used any of our builds. Put on one zero, their energies agreed within 0.13 meV per atom in nine of ten, but about one magnetic run in fifty ended in another state."}}, "run_times": {"relaxation_and_ground_state": ["The learned potential PET-MAD, first guess at the structure, which DFT may not use (8 atoms): 11 s on 4 vCPUs (Intel Xeon).", "r²SCAN+rVV10 single point (8 atoms, 32 k-points, spin-polarised): 8 s on 4 vCPUs (Intel Xeon).", "r²SCAN+rVV10 relaxation (8 atoms, 32 k-points, 6 steps): 13 s on 4 vCPUs (Intel Xeon).", "r²SCAN+rVV10 relaxation (8 atoms, 192 k-points, 2 steps): 7 s on 16 vCPUs (Intel Xeon).", "r²SCAN+rVV10 single point with band energies, 2 runs (8 atoms, 32 k-points): 6 s (bands at 7 k-points) and 11 s (bands at 37 k-points) on 4 vCPUs (Intel Xeon).", "Together these used 5.1 vCPU-minutes."]}}